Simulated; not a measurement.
{"formula": "C30H48O2", "space_group": "P-1", "property": "band gap", "method": {"name": "HSE06, without phonons or spin–orbit coupling, but for the values that name the coupling", "program": "dft", "known_error": ""}, "notes": ["Coordinates of k are in the reciprocal axes of the conventional cell."], "structure": {"cell": {"a": 7.247, "b": 9.117, "c": 10.245, "alpha": 69.09, "beta": 77.16, "gamma": 89.85}, "sites": [["C", "2i", 0.0459, 0.2567, 0.0333], ["C", "2i", 0.0435, 0.1986, 0.5143], ["C", "2i", 0.0659, 0.9498, 0.0321], ["C", "2i", 0.0801, 0.6712, 0.5466], ["C", "2i", 0.0738, 0.7954, 0.0306], ["C", "2i", 0.1775, 0.1602, 0.0976], ["C", "2i", 0.1784, 0.2455, 0.5896], ["C", "2i", 0.1882, 0.0092, 0.0968], ["C", "2i", 0.2166, 0.718, 0.6211], ["C", "2i", 0.3012, 0.1153, 0.6519], ["C", "2i", 0.3342, 0.5854, 0.6874], ["C", "2i", 0.4103, 0.5018, 0.1744], ["C", "2i", 0.4418, 0.9652, 0.2155], ["C", "2i", 0.4377, 0.1657, 0.7246], ["C", "2i", 0.4699, 0.6312, 0.7633], ["H", "2i", 0.0108, 0.4339, 0.3771], ["H", "2i", 0.0467, 0.9073, 0.41], ["H", "2i", 0.0401, 0.3749, 0.0352], ["H", "2i", 0.0963, 0.28, 0.6762], ["H", "2i", 0.1247, 0.1644, 0.427], ["H", "2i", 0.1363, 0.7576, 0.7047], ["H", "2i", 0.1599, 0.6363, 0.4594], ["H", "2i", 0.174, 0.7203, 0.0804], ["H", "2i", 0.2099, 0.011, 0.7291], ["H", "2i", 0.2698, 0.2056, 0.1465], ["H", "2i", 0.2391, 0.4827, 0.7639], ["H", "2i", 0.2699, 0.3507, 0.5139], ["H", "2i", 0.3116, 0.8203, 0.5441], ["H", "2i", 0.3115, 0.4672, 0.1218], ["H", "2i", 0.3271, 0.5388, 0.2585], ["H", "2i", 0.3581, 0.2008, 0.8112], ["H", "2i", 0.3618, 0.0026, 0.301], ["H", "2i", 0.3817, 0.079, 0.5657], ["H", "2i", 0.3882, 0.6676, 0.8488], ["H", "2i", 0.4154, 0.5462, 0.6036], ["H", "2i", 0.4372, 0.2649, 0.3133], ["H", "2i", 0.4695, 0.7312, 0.3528], ["H", "2i", 0.4703, 0.9321, 0.868], ["H", "2i", 0.4998, 0.6054, 0.0948], ["O", "2i", 0.3111, 0.9084, 0.1544]], "relaxed_in": "r²SCAN+rVV10", "starting_structure": "a measured one from the Crystallography Open Database"}, "values": {"band_gap_eV": 3.84, "gap_type": "indirect, but nearly direct", "valence_top_at": "zone-boundary point k = (0.5, −0.5, 0)", "conduction_bottom_at": "zone-boundary point k = (0.5, 0.5, 0.5)", "least_direct_gap_eV": 3.85, "least_direct_gap_at": "zone-boundary point k = (0.5, 0.5, 0.5)", "band_gap_with_spin_orbit_eV": 3.84}, "ground_state": {"method": "r²SCAN+rVV10", "program": "dft", "energy_above_hull_meV_per_atom": 81, "band_gap_eV": 3.15, "magnetic_order": "none"}, "notes_on_the_results": {"notes": ["Spin–orbit coupling doesn't change the gap in r²SCAN on this structure, and so is taken not to change HSE06's.", "The remaining notes are on the crystal's structure and ground state.", "Its volume ends 9% smaller than in the measured structure from which it began. The calculation leaves out thermal and zero-point expansion."]}, "run_times": {"this_property": ["HSE06 single point with band energies (80 atoms, 12 k-points, bands at 6 k-points): 26 s on 32 vCPUs (Intel Xeon).", "r²SCAN single point, 2 runs (80 atoms): 5 s (18 k-points) and 19 s (80 k-points) on 16 vCPUs.", "r²SCAN single point with band energies, 3 runs (80 atoms, 18 k-points): from 8 s (bands at 15 k-points) to 62 s (bands at 78 k-points) on 16 vCPUs, summing to 97 s.", "r²SCAN+SOC single point with band energies (80 atoms, 18 k-points, with a search for the band edges over many further k-points): 18 s on 16 vCPUs (AMD EPYC).", "Together these used 51 vCPU-minutes.", "Of these, the runs added for a study of the band edges with spin–orbit coupling (methods run: r²SCAN, r²SCAN+SOC) used 37 vCPU-minutes.", "A calculation may also rest on runs that weren't added for it."]}}